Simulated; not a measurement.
{"formula": "Li2Mg2Rh2InGa", "space_group": "P-4m2", "property": "orbital make-up of the electronic states", "method": {"name": "r²SCAN, with Löwdin's projections of the states", "program": "our DFT code", "known_error": "In our tests on 61 crystals, our DFT code and VASP agreed within 0.05 eV on a centre and 1 point on a share nine times in ten, but another choice of orbitals often changes a share by 10 to 60% of itself, and typically moves a centre by 0.1 eV, or by 0.3 for an early metal's d and 0.7 for a metal's p."}, "notes": ["Our DFT code projects the states on free atoms' orbitals, made orthogonal by Löwdin's method, and our own script averages over energy, so counts and shares are approximate.", "A shell's centre is the mean energy of the middle 80% of its filled states, over all its element's atoms, and its marks are the means around their 10% and 90% points. Its count includes its share of the bonds, so a formally empty shell has one too.", "Energies are from the Fermi level, and states are counted down to −12 eV, or −17 for In 5s, In 5p, Ga 4s and Ga 4p. A shell may have gaps between its marks, so its centre is a mean and needn't be a level. Weight in a distant band can pull a mark far out, and the centre too.", "Densities of states are of both spins, and are converged to about 5%, except beside narrow peaks and in dips. Those at the Fermi level are averaged over about 0.1 eV, so beside a steep edge they take in its tail.", "The rest of the states lies in shells that aren't named, such as most elements' outer s, or in no orbital, as between the atoms. Most metals' empty p shells aren't projected on, so their neighbours' counts and shares take in part of that weight.", "These states are calculated without spin–orbit coupling, which would split In 5p."], "values": {"filled_shells": {"Rh 4d": {"electrons_per_atom": 8.7, "centre_eV": -2.29, "lower_mark_eV": -3.6, "upper_mark_eV": -1.2}, "In 5s": {"electrons_per_atom": 1.3, "centre_eV": -6.26, "lower_mark_eV": -7.6, "upper_mark_eV": -2.7}, "In 5p": {"electrons_per_atom": 2.8, "centre_eV": -2.83, "lower_mark_eV": -4.7, "upper_mark_eV": -0.5}, "Ga 4s": {"electrons_per_atom": 1.3, "centre_eV": -6.8, "lower_mark_eV": -8.0, "upper_mark_eV": -3.1}, "Ga 4p": {"electrons_per_atom": 2.7, "centre_eV": -2.85, "lower_mark_eV": -4.6, "upper_mark_eV": -0.5}}, "states_at_the_fermi_level_per_eV_per_atom": 0.4, "mean_states_per_eV_per_atom_in_ranges_from_the_fermi_level": {"−1.5 to 0 eV": 0.39, "−0.3 to 0 eV": 0.38, "0 to 0.3 eV": 0.4, "0 to 1.5 eV": 0.33}, "shares_at_the_fermi_level_percent": {"Rh 4d": 37, "Ga 4p": 21, "In 5p": 21, "In 5s": 2, "Ga 4s": 2, "the rest": 18}, "states_at_the_fermi_level_per_eV_per_atom_of_its_element": {"Rh 4d": 0.59, "In 5s": 0.067, "In 5p": 0.65, "Ga 4s": 0.052, "Ga 4p": 0.66}}, "structure": {"cell": {"a": 4.416, "c": 6.297}, "sites": [["Li", "2g", 0, 0.5, 0.2645], ["Mg", "1a", 0, 0, 0], ["Mg", "1c", 0.5, 0.5, 0.5], ["Rh", "2g", 0, 0.5, 0.7339], ["In", "1b", 0.5, 0.5, 0], ["Ga", "1d", 0, 0, 0.5]], "relaxed_in": "r²SCAN", "starting_structure": "a calculated one from the Open Quantum Materials Database"}, "ground_state": {"method": "r²SCAN", "program": "our DFT code", "energy_above_hull_meV_per_atom": 14, "magnetic_order": "none"}, "notes_on_the_results": {"notes": ["Within 1.5 eV of the Fermi level the density of states, per eV and atom and averaged over about 0.1 eV, is highest (0.69) at the lower end of that range. Within 1.5 eV of the Fermi level it is lowest (0.26) at the upper end of that range."]}, "run_times": {"this_property": ["Our DFT code, r²SCAN single point with density of states (8 atoms, 384 k-points, 2,475-point k-mesh for the density of states): 27 s on 16 vCPUs (Intel Xeon)."]}}